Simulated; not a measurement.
{"formula": "Sr4Zr3TiO12", "space_group": "P-1", "property": "point defect", "of": {"defect": "Nb on Zr's site", "site": ["Zr", "1e", 0.5, 0.5, 0]}, "method": {"name": "r²SCAN supercell at one k-point, searched from several starting structures in PBEsol, relaxed in VASP, given its energies by single points in our DFT code, corrected for its size, and set against HSE06's band edges", "program": "VASP 6.6.1 for the supercells' structures, with our DFT code for their energies, our DFT code for the band edges and the permittivity, and pydefect 0.10.1 for the correction", "known_error": "Twenty donors' levels were 0.15 eV from measured ones on average, but the seven deeper than 0.1 eV were 0.4 off and the worst 1.4; formation energies were 0.5 eV off for Schottky and Frenkel pairs, nearly all in halides, and a like calculation of neutral oxygen vacancies was 0.8 eV off. All those tests but the oxygen vacancies' had VASP's energies for the supercells, and not our DFT code's. The cells weren't relaxed again in our DFT code, which would usually change the energies only slightly."}, "notes": ["Only the nearest neighbours are listed, so longer bonds may be left out. In such a compound of Ti, HSE06's gap may be too wide as well as too narrow, and the levels' depths err with it. The edges' error also passes into the formation energies of charged states, and of those with a shallow or localised carrier.", "The remaining notes are on the crystal's structure and ground state.", "In a wide-gap oxide of Ti, V, Nb, Ta, Mo or W, the gap in r²SCAN is typically 0 to 15% below the measured edge of absorption, by our tests."], "caution": "Some of these results are doubtful; see the notes after them.", "values": {"host_band_gap_eV": 4.24, "stable_charges": [1], "further_charges_may_be_stable": true, "transition_levels": [], "formation_energy_with_fermi_level_at_valence_band_top_eV": {"+1": -3.78}, "formation_energy_with_fermi_level_in_mid_gap_eV": -1.66, "growth_for_these_energies": {"favours_the_defect": "most", "chemical_potentials_from_elements_at_0_K_eV": {"Nb": -1.61, "Zr": -3.81}, "in_equilibrium_with": ["the phases into which the crystal would decompose, in its place", "solid SrTiO₃ from the Materials Project", "solid SrZrO₃ from the Materials Project", "solid Sr₃Ti₂NbO₉ from Alexandria"]}}, "structure": {"cell": {"a": 5.736, "b": 5.742, "c": 8.138, "alpha": 89.94, "beta": 89.97, "gamma": 89.94}, "sites": [["Sr", "2i", 0.0022, 0.4805, 0.7416], ["Sr", "2i", 0.4975, 0.9778, 0.7421], ["Zr", "1a", 0, 0, 0], ["Zr", "1b", 0, 0, 0.5], ["Zr", "1e", 0.5, 0.5, 0], ["Ti", "1h", 0.5, 0.5, 0.5], ["O", "2i", 0.0636, 0.9849, 0.2511], ["O", "2i", 0.2023, 0.7017, 0.9663], ["O", "2i", 0.2417, 0.7264, 0.5309], ["O", "2i", 0.2735, 0.241, 0.5287], ["O", "2i", 0.2985, 0.2022, 0.9694], ["O", "2i", 0.4424, 0.4916, 0.2592]], "relaxed_in": "r²SCAN", "starting_structure": "a calculated one from the Materials Project"}, "ground_state": {"method": "r²SCAN", "program": "our DFT code", "energy_above_hull_meV_per_atom": 14, "magnetic_order": "none"}, "notes_on_the_results": {"notes": ["Charges from +1 to −1 were calculated, in a supercell of 80 atoms whose images lie 11.5 Å apart. There, at one mean-value k-point, away from Γ, VASP relaxed 13 defect structures with PBEsol, and then, with r²SCAN, the best at each charge that the defect held. A relaxation stops, often at its first step in the second functional, once it is predicted to gain under 4 meV more in the first or 8 meV in the second, and that gain is counted. One that runs out of steps may have up to 50 meV left. The size correction (after Kumagai and Oba) uses a static permittivity of 65 to over 200 by axis. Of three sites it is on the one that is lowest at a charge of +1, by 0.00 and 0.09 eV in PBEsol. Its other charges were started only there, and on another site its levels may differ.", "Aligned by the mean electrostatic potential, HSE06's valence-band top lies 0.73 eV below r²SCAN's, and its conduction-band bottom 0.40 eV above r²SCAN's, whose gap is 3.11 eV with the supercell's settings. Unless it is said below, a deep level stays put while those edges move, so its depth changes by that edge's shift.", "The formation energies and levels are from single points in our DFT code with r²SCAN, at the same k-point, on the structures that VASP relaxed: the perfect cell's and the defect's at a charge of +1, and also as the trapped electron distorts it. The elements' energies are our DFT code's too, as the chemical potentials are. The structures, the spins, the orbitals that decide which states count and the relaxation that follows a capture are VASP's. So are r²SCAN's own gap and band edges above, and the energy by which the perfect crystal traps a carrier, which therefore compares only roughly with the energies here. Any other structure's energy is VASP's, plus the two codes' difference at the nearest of those charges.", "It isn't known whether the defect can turn negative.", "At a charge of +1, it has 6 O at 2.00 to 2.05 Å, where Zr had 6 O at 2.08 to 2.14 Å. At a charge of 0 the defect has the localised electron. 81% of its orbital is on one Ti. The Ti's 6 bonds to O, of 1.94 to 2.11 Å, lengthen by between 0.02 and 0.12 Å.", "These energies put the crystal 14 meV per atom above its competing phases of other formulas, which is within the functional's error, so it is taken as level with them, which narrows the chemical potentials' range or fixes them.", "The following capture's numbers are only for information, and aren't settled, since the energy of one of its two charges isn't. At a charge of 0 the defect can capture a hole from the valence-band top, which frees 3.89 eV. The atoms then move, by 1.6 amu^½ Å in mass-weighted distance, and give 0.84 eV to phonons, so the emission peaks at 3.05 eV. Of that relaxation, 0.37 eV is the correction for the cell's size, mostly for the ions' polarisation beyond it. The motion and its forces are only those within the cell. By the forces that set off that motion, the phonons' mean energy is 83 meV, and so the Huang–Rhys factor is 10. That makes the band 0.62 eV wide at half its height in the cold, and 0.65 eV at 300 K. The two states' parabolas cross 2.8 eV up, which is the classical barrier to capture without light. Any error in HSE06's gap passes into these energies.", "Where Nb has a partly filled d or f shell, its levels are less sure, since r²SCAN misplaces such a shell. At a charge of −1 the extra electrons spread widely from each of the search's usual starting structures that settled in PBEsol, whose conduction band lies too low. So four distorted starting structures were relaxed again at a k-point where that band lies 0.17 eV higher. None gave a settled structure with those electrons localised in the gap. A DX centre isn't ruled out.", "An electron traps itself beside it by 0.36 eV, and in the perfect crystal by 0.28 eV, both by VASP, so the defect hardly binds it, and the energy and levels at a charge of 0 aren't counted.", "These numbers aren't settled, and are only for information. With the Fermi level at the valence-band top, the formation energy came out at 0.11 eV at a charge of 0. A localised carrier's energy is from an orbital of the distorted cell without it, and moves with its band edge from r²SCAN to HSE06. Counted from the valence-band top, the runs put the level (+1/0) at 3.89 eV.", "O₂ is taken as no richer than at 1000 K and 1 bar, and all else is at 0 K. With the Fermi level less than 3.78 eV above the valence-band top its energy is below zero, so it would form until it had pushed the Fermi level back."]}, "run_times": {"this_property": ["Our DFT code, r²SCAN single point, 4 runs: from 20 s to 22 s (both of those: 80 atoms, 1 k-point, charged cell) on 4 vCPUs (Intel Xeon), summing to 84 s.", "Our DFT code, HSE06 single point (20 atoms, 24 k-points): 62 s on 16 vCPUs (AMD EPYC).", "Our DFT code, r²SCAN single point with band energies, 2 runs (20 atoms, 64 k-points): 20 s (bands at 14 k-points) and 23 s (bands at 4 k-points) on 4 vCPUs (Intel Xeon).", "Our DFT code, r²SCAN DFPT Γ-point phonons, permittivity and Born charges with their ground state (20 atoms, 36 k-points, further k-points of its own for the field's response): 3.0 min on 4 vCPUs (Intel Xeon 6975P-C).", "Our DFT code, r²SCAN DFPT Γ-point phonons with their ground state (20 atoms, 150 k-points): 2.1 min on 16 vCPUs (AMD EPYC).", "pydefect, finite-size charge corrections, 22 runs: 2 to 4 s each on 4 vCPUs (AMD EPYC), summing to 55 s.", "Its runs, timed or not, include those on the perfect crystal, and any on an element, but not those behind its hull of competing phases."]}}